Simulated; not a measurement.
{"formula": "CoFe2PaO6", "space_group": "Pc", "property": "Bader charges", "method": {"name": "r²SCAN+U (U = 2.3 eV on Co and 2.5 eV on Fe), with Bader's analysis of the density", "program": "our DFT code", "known_error": "In our tests on over 100 crystals, our DFT code's and VASP's mean charges of an element differed by 0.01 e in the median, and by about 0.3 e at most, in perchlorates, where our DFT code's match a calculation with all the electrons."}, "notes": ["Sites are numbered by element in the order of the structure's list, and are given only where an element's atoms differ by 0.05 e or more.", "A Bader charge is not an oxidation state: in a salt it's usually smaller, and in an alloy it also counts how the atoms share the space.", "Our own script averages the atoms' charges, and gives any maximum of the density on a bond between two like atoms of a non-metal or metalloid to those atoms.", "The values leave out spin–orbit coupling.", "The remaining notes are on the crystal's structure and ground state.", "Few compounds of Pa have been made, so a missing competing phase is likelier than usual.", "In our tests on oxides, the gap in r²SCAN with a U missed measured ones by 0.5 eV on average, and was about as often too wide as too narrow.", "r²SCAN+U can choose the wrong magnetic order, or give one to a crystal that really has none.", "With a U, an order of the d orbitals can distort a crystal far more than it really does."], "caution": "The crystal's structure or ground state is in some doubt; see the notes after the results.", "structure": {"cell": {"a": 5.319, "b": 5.499, "c": 9.335, "beta": 124.63}, "sites": [["Co", "2a", 0, 0.2145, 0], ["Fe", "2a", 0.2289, 0.2146, 0.7219], ["Fe", "2a", 0.7198, 0.245, 0.2187], ["Pa", "2a", 0.5032, 0.3227, 0.4915], ["O", "2a", 0.1094, 0.1694, 0.4684], ["O", "2a", 0.3196, 0.3076, 0.9538], ["O", "2a", 0.409, 0.1184, 0.2625], ["O", "2a", 0.604, 0.3842, 0.7721], ["O", "2a", 0.8271, 0.0306, 0.6213], ["O", "2a", 0.9516, 0.4803, 0.137]], "relaxed_in": "r²SCAN+U (U = 2.3 eV on Co and 2.5 eV on Fe)", "starting_structure": "a calculated one from the Alexandria database"}, "values": {"mean_charges_e": {"Co": 1.42, "Fe": 1.68, "Pa": 2.92, "O": -1.28}, "charges_of_unlike_sites_e": {"Fe1": 1.88, "Fe2": 1.48}, "mean_basin_volumes_Å3": {"Co": 9.8, "Fe": 8.4, "Pa": 15.1, "O": 11.8}}, "ground_state": {"method": "r²SCAN+U", "program": "our DFT code", "energy_above_hull_meV_per_atom": 97, "magnetic_order": "ferrimagnetic"}, "notes_on_the_results": {"notes": ["The remaining notes are on the crystal's structure and ground state.", "The crystal's relaxation began in space group P2_1/c with 20 atoms in the primitive cell, and didn't keep that symmetry.", "The lowest calculated mixture of competing phases rests on the fitted energy of Co, with which that metal's compounds are usually off by 0.1 eV for each of its atoms, and seldom by over 0.3. Alloys and other metal-rich compounds of Co are left out in r²SCAN+U, and one of them might lower the mixture."]}, "run_times": {"this_property": ["Our DFT code, r²SCAN+U single point with Bader charges (20 atoms, 200 k-points, spin-polarised): 2.8 min on 16 vCPUs (Intel Xeon)."]}}